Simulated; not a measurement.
{"formula": "Ag3As", "space_group": "I4/mmm", "property": "band gap", "method": {"name": "HSE06, without phonons or spin–orbit coupling", "program": "dft", "known_error": "In our tests HSE06 closed several narrow gaps, of up to 0.3 eV, and an optical one of 0.75 eV. A zero can also be false where the real crystal has a lower symmetry."}, "structure": {"cell": {"a": 4.138, "c": 8.323}, "sites": [["Ag", "2a", 0, 0, 0], ["Ag", "4d", 0, 0.5, 0.25], ["As", "2b", 0, 0, 0.5]], "relaxed_in": "r²SCAN", "starting_structure": "a calculated one from the Alexandria database"}, "values": {"band_gap_eV": 0.0}, "ground_state": {"method": "r²SCAN", "program": "dft", "energy_above_hull_meV_per_atom": 102, "band_gap_eV": 0.0, "magnetic_order": "none"}, "notes_on_the_results": {"notes": ["The remaining notes are on the crystal's structure and ground state.", "Another structure of this formula, one built by analogy with a form of Ag₃Sb, in space group Pmmn, lies 16 meV per atom below the crystal."]}, "run_times": {"this_property": ["HSE06 single point with band energies (4 atoms, 245 k-points, bands at 6 k-points): 16 s on 16 vCPUs (Intel Xeon)."]}}